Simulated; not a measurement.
{"formula": "ScPd", "space_group": "Pm-3m", "property": "relaxed structure and ground state", "method": {"name": "revPBE+D3", "program": "dft", "in_general": "The crystal is relaxed with density functional theory in a plane-wave PAW code, using revPBE+D3, with spin. That is revPBE, a GGA functional, with the D3(BJ) correction for dispersion forces. DFT starts from a learned potential's guess (PET-MAD or PET-OMat) where that lies near the starting structure, and from the starting structure too where the guess goes far. A few collinear magnetic orders are tried wherever a moment survives, and the relaxation keeps the starting symmetry unless such an order lowers it. All this is at 0 K, for perfectly ordered crystals, without zero-point energy, spin–orbit coupling or a Hubbard U."}, "structure": {"cell": {"a": 3.246}, "sites": [["Sc", "1a", 0, 0, 0], ["Pd", "1b", 0.5, 0.5, 0.5]], "relaxed_in": "revPBE+D3", "starting_structure": "a measured one from the Crystallography Open Database", "before_relaxation": {"space_group": "Pm-3m", "cell": {"a": 3.283}, "sites": [["Sc", "1a", 0, 0, 0], ["Pd", "1b", 0.5, 0.5, 0.5]]}}, "values": {"volume_Å3_per_atom": 17.11, "density_g_per_cm3": 7.35, "formation_energy_eV_per_atom": -0.91, "band_gap_eV": 0.0, "magnetic_order": "none"}, "measured": ["Measured at an unlisted temperature: a = 3.283 Å (Transactions of the Metallurgical Society of AIME 224, 1082, 1962; COD 1523179). The relaxed volume is 3.3% smaller."], "notes_on_the_results": {"notes": ["Relaxed ScPd: space group Pm-3m, 2 atoms in the primitive cell, 17.11 Å³ per atom, 7.35 g/cm³", "Neighbours: Sc has 8 Pd at 2.81 Å and 6 Sc at 3.25 Å. Pd has 8 Sc at 2.81 Å and 6 Pd at 3.25 Å.", "Formation energy: −0.910 eV per atom, from hcp Sc (space group P6_3/mmc) and fcc Pd (space group Fm-3m).", "Magnetism: no moments. No lower state came from starting with parallel or opposed spins.", "Band gap (revPBE+D3): none, so it is a metal. The density of states at the Fermi level, averaged over about 0.1 eV, is 0.67 per eV per atom."]}, "run_times": {"this_calculation": ["revPBE+D3 single point, 9 runs: from 1 s (2 atoms, 256 k-points, spin-polarised) to 7 s (4 atoms, 1,024 k-points, spin-polarised, light settings) on 4 vCPUs (AMD EPYC), summing to 22 s.", "revPBE+D3 relaxation, 2 runs (2 atoms): 5 s (2,916 k-points, 5 steps) and 6 s (6,912 k-points, 4 steps) on 4 vCPUs (AMD EPYC).", "revPBE+D3 single point with band energies (2 atoms, 1,372 k-points, bands at 204 k-points): 2 s on 4 vCPUs (AMD EPYC).", "s-dftd3, D3 dispersion energies at several volumes (2 atoms): 1 s on 4 vCPUs (AMD EPYC).", "Together these used 2.4 vCPU-minutes."]}}